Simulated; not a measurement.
{"formula": "Ca2GaSbSe5", "space_group": "Cmc2_1", "property": "band gap under pressure", "method": {"name": "r²SCAN+rVV10, from cells of slightly less and more volume with the shape and atoms relaxed, at 0 K", "program": "dft", "known_error": "In our tests of r²SCAN on nine mostly stiff crystals without moments, the gap's dE/d ln V was on average 1.0 eV from the measured one and its dE/dP 7 meV per GPa, though a soft crystal's error per GPa can be many times that."}, "notes": ["The slopes leave out spin–orbit coupling, which can change them.", "The remaining notes are on the crystal's structure and ground state.", "Without spin–orbit coupling, a narrow gap in r²SCAN+rVV10 of a compound of Sb, Te, Hg or Tl can be too wide as well as too narrow."], "caution": "Some of these results are doubtful; see the notes after them.", "values": {"gap_slope_with_pressure_meV_per_GPa": -20.4, "gap_slope_with_log_volume_eV": 1.0, "least_direct_gap_slope_with_log_volume_eV": 0.25, "hydrostatic_bulk_modulus_GPa": 48.8}, "structure": {"cell": {"a": 3.979, "b": 17.992, "c": 12.521}, "sites": [["Ca", "4a", 0, 0.1117, 0], ["Ca", "4a", 0, 0.124, 0.3552], ["Ga", "4a", 0, 0.4458, 0.2534], ["Sb", "4a", 0, 0.2074, 0.6519], ["Se", "4a", 0, 0.0332, 0.6443], ["Se", "4a", 0, 0.2839, 0.9967], ["Se", "4a", 0, 0.3193, 0.3225], ["Se", "4a", 0, 0.3543, 0.6759], ["Se", "4a", 0, 0.4915, 0.9184]], "relaxed_in": "r²SCAN+rVV10", "starting_structure": "a calculated one from the Alexandria database"}, "ground_state": {"method": "r²SCAN+rVV10", "program": "dft", "energy_above_hull_meV_per_atom": 43, "band_gap_eV": 1.05, "band_gap_with_spin_orbit_eV": 1.04, "magnetic_order": "none"}, "notes_on_the_results": {"notes": ["With 2% less and more volume (steps of 0.02 in ln V), and the shape and atoms relaxed, the pressure changes by +1.02 and −0.93 GPa, which is a bulk modulus of 48.8 GPa. Each 1% of volume changes a by 0.25%, b by 0.40% and c by 0.35%.", "The r²SCAN+rVV10 gap changes by −18 meV when squeezed and by +21 meV when stretched, so dE/d ln V is 1.00 eV and dE/dP is −20.4 meV per GPa.", "The least direct gap changes by −4 meV when squeezed and by +6 meV when stretched, so its dE/d ln V is 0.25 eV and its dE/dP is −5.1 meV per GPa.", "A slope of under 1 eV in the volume is within the method's error, so even its sign is unsure."]}, "run_times": {"this_property": ["r²SCAN+rVV10 relaxation in a fixed cell, 8 runs (18 atoms, 120 k-points): from 38 s (4 steps) to 1.8 min (8 steps) on 16 vCPUs, summing to 8.3 min.", "r²SCAN+rVV10 single point with band energies, 3 runs (18 atoms, bands at 56 k-points): from 16 s to 35 s (both of those: 24 k-points) on 16 vCPUs, summing to 75 s.", "Together these used 2.5 vCPU-hours."]}}